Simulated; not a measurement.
{"formula": "Cu2HgSiSe4", "space_group": "Pmn2_1", "property": "vacancy", "of": {"defect": "Si vacancy", "ends_as": "Cu on Si's site beside a vacancy of Cu", "charge": 0}, "method": {"name": "r²SCAN supercell, relaxed in a fixed cell", "program": "dft", "known_error": "In 25 pure metals the vacancy's energy was 0.3 eV from the measured one on average and up to 1.1 eV off, and five vacancies other than O's in compounds with a gap were 0.2 to 1.1 eV too low; no alloy or metallic compound was checked, and of magnetic compounds only two oxides, whose O vacancies were 0.3 and 0.9 eV too high."}, "notes": ["It is in a supercell of 64 atoms that repeats every 12.4 Å.", "In the compound the chemical potential of Si is at most its element's, and wherever it is lower, the vacancy costs less by as much.", "This functional tends to spread holes that may really be localised, with a distortion and a deep level, and no starting structure was made to localise a single one.", "Only the neutral defect was calculated, though in a crystal with a gap a charged one may cost less.", "The values leave out spin–orbit coupling.", "The remaining notes are on the crystal's structure and ground state.", "r²SCAN puts Cu's and Ag's filled d levels too high, so such a compound's gap is typically 0.6 to 1.1 eV too narrow, and can close."], "caution": "Some of these results are doubtful; see the notes after them.", "values": {"formation_energy_with_its_atom_put_in_its_element_eV": 1.49, "the_same_with_no_atom_moved_eV": 3.36, "element_as": "Si (space group Fd-3m)", "change_of_net_moment_muB": 0.0}, "structure": {"cell": {"a": 8.035, "b": 6.81, "c": 6.589}, "sites": [["Cu", "4b", 0.2517, 0.1738, 0], ["Hg", "2a", 0, 0.6493, 0.002], ["Si", "2a", 0, 0.3214, 0.4939], ["Se", "2a", 0, 0.2886, 0.8426], ["Se", "2a", 0, 0.6492, 0.4066], ["Se", "4b", 0.2268, 0.1574, 0.3642]], "relaxed_in": "r²SCAN", "starting_structure": "a calculated one from the Materials Project"}, "ground_state": {"method": "r²SCAN", "program": "dft", "energy_above_hull_meV_per_atom": 0, "magnetic_order": "none"}, "notes_on_the_results": {"notes": ["Relaxing moves the nearest atoms: 4 Se by 0.05 Å outwards on average. One Cu atom moves into the empty site and leaves its own, so the defect is an antisite beside a vacancy of Cu. The distances that shorten by 0.4 Å or more, to under 3.6 Å, are 1 Cu–Se from 4.36 to 2.35 Å, 1 Cu–Se from 5.98 to 2.36 Å and 1 Cu–Se from 4.52 to 2.37 Å.", "The crystal's gap in r²SCAN is 0.30 eV, and the vacancy leaves 4.0 holes in the valence band or near it. Electrons or holes crowd the band of so small a cell, and an estimate of that, 0.40 eV, has been taken off the energy. Even so, the vacancy's energy can lie 0.5 eV from a lone one's.", "A learned potential (PET-OMat) gave DFT its first guess, and found no other low minimum by pushing the atoms around this vacancy. Six further starting structures for DFT had a new bond or two between the vacancy's anions. Those gave no clearly lower form. The potential also relaxed nearby atoms of other elements into the empty site. Only its lowest result was a further starting structure for DFT, with one Cu moved in from 3.9 Å away. That led to the lowest form. No run began with a new bond between the anions around the site that the Cu left, which might lower the form with the moved Cu. A form with the site still empty could persist behind a barrier, which wasn't calculated. Such a search can miss a still lower form. Also relaxed: the same site from its first guess, 1.08 eV higher (its largest move is Hg's 0.31 Å); the same site from a starting structure with bonded anions, 1.62 eV higher (its largest move is Se's 0.76 Å and its shortest new contact is Se–Se at 2.48 Å); the same site from a starting structure with bonded anions, 1.81 eV higher (its largest move is Se's 0.64 Å and its shortest new contact is Se–Se at 2.43 Å). Part of that comparison is only on the relaxation's coarser k-points."]}, "run_times": {"this_property": ["The learned potential PET-OMat, relaxations of a supercell with a vacancy (63 atoms, 1 defect position): 26 s on 16 vCPUs (Intel Xeon).", "r²SCAN relaxation in a fixed cell, 14 runs (2×2×2 k-mesh): from 62 s (63 atoms, 6 steps) to 5.1 min (63 atoms, 5 steps) on 16 vCPUs, summing to 30 min.", "r²SCAN single point, 24 runs (63 atoms): from 34 s (2×2×2 k-mesh) to 3.6 min (2×2×2 k-mesh, spin-polarised) on 16 vCPUs, summing to 42 min.", "r²SCAN single point, 5 runs: from 23 s (16 atoms, 32 k-points) to 18 min (63 atoms, 3×3×3 k-mesh) on 4 vCPUs, summing to 35 min.", "Together these used 22 vCPU-hours.", "Its runs, timed or not, include those on the perfect crystal, but not any shared ones behind its element's energy.", "Besides those, the learned potential PET-OMat, relaxations with an atom of another element moved into the empty site: 6 min on 16 vCPUs (AMD EPYC), for 64 vacancies at once."]}}